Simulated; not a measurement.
{"formula": "Rb2Cu2TiS4", "space_group": "P4_2/mcm", "property": "an insulator's quasiparticle gap, as photoemission measures it", "method": {"name": "G₀W₀, starting from the crystal as relaxed in r²SCAN", "program": "dft", "settings": {"start": "HSE06"}, "as_run": ["G₀W₀ from HSE06, by the DFT code, on the structure that r²SCAN relaxed in the DFT code, with the screening's full dependence on frequency and without spin–orbit coupling or phonons."], "by_quantity": ["band gap, least direct gap: G₀W₀ from HSE06"], "in_general": "One step of many-body perturbation theory corrects a starting functional's band edges for screened exchange and correlation. Excitons, phonons and spin–orbit coupling, which usually lower absorption edges, are left out. Started from r²SCAN it averaged 0.1 eV above 24 simple solids' measured gaps, and started from HSE06 0.3, scattering by 0.2. Those tests extrapolated the basis, where this calculation takes the DFT code's correction for it, and their errors needn't hold where compact d or f levels form a band edge. The DFT code calculates the quasiparticle levels. Our own scripts extrapolate them in k-points, apply the DFT code's correction for the incomplete basis, interpolate the corrections onto the crystal's denser bands, and for heavy atoms may estimate spin–orbit coupling from its effect in r²SCAN."}, "notes": ["G₀W₀ from HSE06, by the DFT code, on the structure that r²SCAN relaxed in the DFT code, with the screening's full dependence on frequency and without spin–orbit coupling or phonons."], "caution": "Some of these results are doubtful; see the notes after them.", "structure": {"cell": {"a": 5.591, "c": 13.294}, "sites": [["Rb", "4i", 0.2611, 0.2611, 0], ["Cu", "4e", 0, 0.5, 0.25], ["Ti", "2b", 0, 0, 0.25], ["S", "8o", 0.2387, 0.2387, 0.3454]], "relaxed_in": "r²SCAN", "starting_structure": "a measured one from the Crystallography Open Database"}, "values": {"band_gap_by_G₀W₀_from_HSE06_in_eV": 3.15, "least_direct_gap_by_G₀W₀_from_HSE06_in_eV": 3.47, "excess_of_the_least_direct_gap_over_the_band_gap_by_G₀W₀_from_HSE06_in_eV": 0.32}, "notes_on_the_results": {"notes": ["Band gap by G₀W₀: 3.15 eV, indirect, from M to Γ. The least direct gap is 3.47 eV, at X.", "In HSE06, G₀W₀'s two edge states lie 2.64 eV apart. With bare exact exchange in place of HSE06's exchange and correlation they would lie 10.8 eV apart, so screening takes back 7.6 eV. The quasiparticles' weights Z are 0.76 at the top and 0.79 at the bottom.", "Convergence: 16 k-points, with the screening and the empty bands cut off at 100 eV, give an unconverged 2.92 eV between the final edge states. Extrapolating the mesh, from 8 and 16 points, changes that by −0.03 eV. The DFT code's own correction for the incomplete basis, taken from two further runs on that finer mesh, one without it and one with it and with the program's own choice of bands and screening cutoff, changes those states' separation by +0.25 eV. The numerical error is about ±0.25 eV, mostly from the basis. That error's share from the basis isn't measured for this crystal, but is taken as 40% of the correction, and at least 0.25 eV.", "The compact d levels of Cu and Ti converge very slowly with the basis in GW, so where they form a band edge, the gap rests on the DFT code's correction for that basis, and may be off by a few tenths of an eV. But its accuracy isn't established for Ti, where the error may be larger. Spin–orbit coupling changes r²SCAN's gap by under 0.02 eV."], "on_the_method": {"caveats": ["The compact d levels of Cu and Ti converge very slowly with the basis in GW, so where they form a band edge, the gap rests on the DFT code's correction for that basis, and may be off by a few tenths of an eV. But its accuracy isn't established for Ti, where the error may be larger.", "The numerical error is about ±0.25 eV, mostly from the basis. That error's share from the basis isn't measured for this crystal, but is taken as 40% of the correction, and at least 0.25 eV."], "uncertainty_of_the_calculation": {"band gap": "0.25 eV"}}}, "run_times": {"this_calculation": ["G₀W₀@HSE06 quasiparticle energies with their ground state (18 atoms, 8 k-points, 1,036 bands, 100 eV screening cutoff): 1.7 min on 4 vCPUs (AMD EPYC).", "G₀W₀@HSE06 quasiparticle energies with their ground state (18 atoms, 16 k-points, 1,036 bands, 100 eV screening cutoff): 51 s on 16 vCPUs (AMD EPYC).", "G₀W₀@HSE06 quasiparticle energies without the basis correction, with their ground state (18 atoms, 16 k-points, 1,036 bands, 100 eV screening cutoff): 2.2 min on 16 vCPUs (Intel Xeon).", "G₀W₀@HSE06 quasiparticle energies with the basis correction, with their ground state (18 atoms, 16 k-points, 620 bands, 101 eV screening cutoff): 99 s on 16 vCPUs (Intel Xeon).", "r²SCAN+SOC single point with band energies (18 atoms, 32 k-points, with a search for the band edges over many further k-points): 14 s on 16 vCPUs (AMD EPYC).", "r²SCAN single point with band energies (18 atoms, 32 k-points, bands at 1 k-point): 8 s on 4 vCPUs (AMD EPYC).", "Together these used 87 vCPU-minutes."]}}